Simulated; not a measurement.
{"formula": "Y2OS2", "space_group": "P2_1/c", "property": "point defect", "of": {"defect": "Zr on Y's site", "site": ["Y", "4e", 0.0757, 0.1444, 0.3217]}, "method": {"name": "HSE06 supercell at one k-point, with the atoms held where r²SCAN left them after a search in PBEsol, and corrected for its size", "program": "VASP 6.6.1, with our DFT code for the band gap and the permittivities, and pydefect 0.10.1 for the correction"}, "notes": ["Charges from +1 to −1 were calculated, in a supercell of 60 atoms whose images lie 9.7 Å apart. There, at one mean-value k-point, away from Γ, VASP relaxed eleven defect structures with PBEsol, and then, with r²SCAN, the best at each charge that the defect held. A relaxation stops, often at its first step in the second functional, once it is predicted to gain under 4 meV more in the first or 8 meV in the second, and that gain is counted. One that runs out of steps may have up to 50 meV left. The size correction (after Kumagai and Oba) uses a static permittivity of 15.8 to 17.3 by axis. Of two sites it is on the one that is lowest at a charge of +1, by 0.21 eV in PBEsol. Its other charges were started only there, and on another site its levels may differ.", "Only the nearest neighbours are listed, so longer bonds may be left out.", "The remaining notes are on the crystal's structure and ground state.", "The gap in r²SCAN is typically 20 to 30% too narrow, by our tests."], "caution": "Some of these results are doubtful; see the notes after them.", "structure": {"cell": {"a": 8.282, "b": 6.89, "c": 6.866, "beta": 99.48}, "sites": [["Y", "4e", 0.0757, 0.1444, 0.3217], ["Y", "4e", 0.3612, 0.5541, 0.2497], ["O", "4e", 0.1166, 0.0872, 0.6494], ["S", "4e", 0.1801, 0.6335, 0.5758], ["S", "4e", 0.4241, 0.2234, 0.4694]], "relaxed_in": "r²SCAN", "starting_structure": "a measured one from the Crystallography Open Database"}, "values": {"host_band_gap_eV": 3.58, "stable_charges": [1, 0], "further_charges_may_be_stable": true, "transition_levels": [{"charges": "+1/0", "above_valence_band_eV": 2.93, "below_conduction_band_eV": 0.65}]}, "ground_state": {"method": "r²SCAN", "program": "our DFT code", "energy_above_hull_meV_per_atom": 11, "magnetic_order": "none"}, "notes_on_the_results": {"notes": ["VASP then ran HSE06 on three of the defect's structures and on the perfect cell, with the atoms held. Those are the states that were stable in r²SCAN or might become so, with any other spin that lay lowest in PBEsol but that neither of the two could hold, and the hybrid hasn't tested any other charge. The valence-band top is the perfect cell's highest level, moved by r²SCAN's step from its k-point to the true top, and the gap of 3.6 eV is HSE06's by our DFT code.", "As the Fermi level rises through the gap, the defect's charge goes from +1 to 0. (+1/0) lies 2.93 eV above the valence-band top and 0.65 eV below the conduction-band bottom. No negative state was found to be stable in the gap (but no starting structure put a second electron into the first one's distortion).", "Counting from the valence-band top, the study from r²SCAN's energies, in the same gap, has (+1/0) at 2.77 eV. That study's energy at a charge of 0 isn't plain r²SCAN's, whose self-interaction tends to spread a carrier. The trapped electron's energy is taken from its orbital, as calculated in the same structure without that carrier.", "At a charge of +1, it has 3 O at 2.08 to 2.14 Å and 3 S at 2.64 to 2.89 Å, where Y had 3 O at 2.25 to 2.29 Å and 3 S at 2.78 to 2.95 Å. At a charge of 0, with one unpaired electron and 76% of the atoms' spin on one Zr, it has 3 O at 2.15 to 2.19 Å and 3 S at 2.70 to 2.94 Å, where Y had 3 O at 2.25 to 2.29 Å and 3 S at 2.78 to 2.95 Å.", "With self-interaction taken out, the study in r²SCAN traps an electron 0.81 eV from the conduction-band bottom, at a charge of 0. Methods can differ by half an eV or more on such a carrier, even on one structure.", "Where Zr has a partly filled d or f shell, its levels are less sure, since its structures and spins come from semilocal functionals, and a hybrid too can misplace such a shell. At a charge of −1 the extra electrons spread widely from each of the search's usual starting structures that settled in PBEsol, whose conduction band lies too low. So four distorted starting structures were relaxed again at a k-point where that band lies 0.06 eV higher. None gave a settled structure with those electrons localised in the gap. A DX centre isn't ruled out.", "HSE06 often makes so wide a gap too narrow, by a few tenths of an eV or, in the widest, by over 2 eV, so levels may lie further from one edge or both than is given, and one just inside the true gap may be missed."], "on_the_method": {"known_error": "Twenty donors' levels were 0.13 eV from measured ones on average, but the eight deeper than 0.1 eV were 0.3 off and the worst 1.2."}}, "run_times": {"this_property": ["Our DFT code, r²SCAN single point (20 atoms, 24 k-points): 11 s on 4 vCPUs (AMD EPYC).", "Our DFT code, HSE06 single point with band energies (20 atoms, 24 k-points, bands at 1 k-point): 1.8 min on 16 vCPUs (AMD EPYC).", "Our DFT code, r²SCAN single point with band energies (20 atoms, 54 k-points, bands at 4 k-points): 18 s on 4 vCPUs (AMD EPYC).", "Our DFT code, r²SCAN DFPT Γ-point phonons, permittivity and Born charges with their ground state (20 atoms, 24 k-points, further k-points of its own for the field's response): 55 s on 16 vCPUs (AMD EPYC).", "pydefect, finite-size charge corrections, 18 runs: 2 to 6 s each on 4 vCPUs (AMD EPYC), summing to 56 s.", "Its runs, timed or not, include those on the perfect crystal, and the semilocal search for the defect's structures."]}}